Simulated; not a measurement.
{"film": "amorphous In–Zn oxide (In:Zn = 1:2)", "defect": "an oxygen vacancy", "series": "Oxygen vacancies in amorphous In–Zn oxide (In:Zn = 1:2), from site to site", "method": "Plane-wave PAW DFT in our DFT code, at the one k-point (¼, ¼, ¼) and at the film's own fixed lattice. r²SCAN found the structures, with the middle of a smooth cutoff at 330 eV in the searches and then at 540 eV. HSE06, DD-PBE0 and HISS are single points at those structures, at 510 eV. DD-PBE0 has 1/ε∞ = 0.249 of exact exchange, by the film's calculated ε∞, and HISS is a double range-separated hybrid. An even number of electrons was relaxed without spin, and then tested for a lower magnetic state in r²SCAN, but in the hybrids only at saddles with a narrow gap. \"HSE06, relaxed\" is no single point, but has each structure converged again in HSE06. At each charge DFT relaxed starting structures about the site, and for a full shell that stayed there a learned potential proposed more. The lowest form at the site was taken, which needn't be the lowest in the cell. Where hops were searched, it then settled, step by step, into any lower minimum that it reaches with its electrons kept, either over less than 0.2 eV or, if that minimum is no hop away, by a way no higher than its lowest hop. Values are for the settled form unless they say otherwise. A vacancy lies at that O site of the perfect film which is left over when all O are matched to those by the least movement, so it can move while trapped electrons stay on some of the same metals. An ionised one often settles at another site, and its main level then includes that move. Annealing, which wasn't done, would let an ionised one find lower sites and the glass close up further about it, and so raise its levels. A formation energy has the Fermi level at the conduction edge, counts O from ½O₂ and H from ½H₂ at rest, and has Kumagai and Oba's correction for a charge's images. A level (q/q′) is the Fermi level at which those charges tie. Levels are counted from the same method's conduction edge in the perfect cell, with its atoms at rest, so a negative one is in the gap and a positive one in the band. That edge is at Γ, from a 2×2×2 mesh. Electrons that spread over more than a quarter of the atoms are the band's, and give no value. Atoms' shares and charges, lengths and harmonic wavenumbers are r²SCAN's. A free energy adds the ideal gas and three modes for each atom that comes or goes, and no other change in the film's vibrations or edges. To see whether the glass itself had relaxed, each full shell's form was undone, with any missing O put back in the best of up to 25 holes. A form one hop away wasn't, and may include such a gain. It's the end of one of the lowest few hops, and others may end lower. In, Ga and Zn count as bonded to O within 2.65, 2.35 and 2.5 Å, and to H within 2.45, 2.2 and 2.25. A bond to O is broken or made if it passes that by 0.15 Å on both sides. Coordinates are in Å from the O, the vacant site, the H or the middle of two H.", "film's_making": "The film is modelled by 7 cubic, periodic and stoichiometric cells of 156 atoms, with no surface and no hydrogen of their own. A learned potential cooled each from a melt, at 10 K/ps from 1,900 to 700 K, at no pressure. 1 more of this film's cells was dropped for beginning to crystallise. r²SCAN relaxed the cells to zero pressure, though a cube keeps a shear stress of about 1 GPa, and aged them: it put a vacancy (neutral, and +2) or a proton at each O, or a hydride beside each metal atom, relaxed, undid that and relaxed again, and kept any form that was over 0.04 eV lower with no O–O or metal–metal bond. A wider search can still find lower ones. A sputtered or ALD film isn't made so, and its structure may differ.", "known_errors": "At 34 sites r²SCAN's search was repeated with twice the effort and another seed. Of their 60 forms, 49 kept their energy within 0.05 eV. Seven came out lower, by up to 0.4 eV (about 30% of r²SCAN's gap), and four higher, by up to 0.75. Forms in five compositions were relaxed again in cells eight times as large, in r²SCAN at the lower cutoff and with no new search. Some bare vacancies then gave their electrons to the band, and fell by 0.4 to 1.5 eV (30% of r²SCAN's gap or more), so the small cell can hold forms that a film wouldn't. They were all three neutral ones whose filled level lay within 0.3 eV of the conduction edge, three of 13 from there to 0.7, and seven of nine at +1 within 0.6, but none of 13 deeper forms. With electrons kept at the defect, 39 levels moved by 0.05 eV (root mean square; 4% of that gap), and 81 formation energies by 0.06, but 20 others, in which more than five atoms move over 0.5 Å, by 0.18 (15%). At the same structures, 16 r²SCAN levels differed in VASP by 0.04 eV, and 40 formation energies by 0.07 (root mean squares; 3 and 5% of the gap). From each method's conduction edge, 29 levels lay on average 0.57 eV higher in r²SCAN than in the RPA with G₀W₀'s edge, and 0.40 higher in HSE06 (19 and 14% of G₀W₀'s gap). DD-PBE0's and HISS's differed from the RPA's by 2 and 5% of it (root mean squares), though their gaps are 17% wider. Where the ionised vacancy barely stays at its site, how far it settles depends on the search. ", "lab_check": "We found no measured thermodynamic level or formation energy of this defect in an amorphous film, so those and their trends with composition are unchecked. In crystalline ZnO, each method makes the vacancy deep, with no stable +1 charge, as is observed. Its filled level's depth there was 32% (1.0 eV) less than its absorption peak's energy in HSE06, which misses our bar of 0.8 eV, and 9 to 11% less in DD-PBE0 and HISS. With no bar set, 53 neutral vacancies' filled levels in amorphous InGaZnO₄ were compared with the mean optical depths of states in two sorts of transistor, which were put down to vacancies only by comparison with DFT. On average HSE06's were 17 and 31% too shallow, DD-PBE0's 36 and 13% too deep, and HISS's within 15%. HSE06's gap of amorphous InGaZnO₄ is 21% under measured ones, and DD-PBE0's and HISS's are 8 to 9% over.", "cell": {"atoms": "In24 Zn48 O84", "side_Å": 12.53, "film's_density_g/cm³": 6.17}, "site": "cell 2, site 94 (InZn3), an O that was chosen at random, apart from its cell's others", "that_O_in_the_perfect_film": {"its_metals_(and_how_many_O_each_has)": "Zn at 1.89 Å (4 O), Zn at 2.01 Å (4 O), In at 2.12 Å (6 O), Zn at 2.17 Å (4 O)", "Bader_charge_e": -1.28, "electron's_potential_energy_over_the_mean_at_O_eV": -0.0, "atoms_within_3.5_Å_xyz": "O 0.00 0.00 0.00; Zn 0.19 1.05 -1.56; Zn 1.28 -1.32 -0.82; In -1.80 -0.70 0.87; Zn -0.22 1.80 1.20; O 0.15 2.79 -0.44; O -0.65 -1.73 2.36; O -2.19 1.50 1.39; O 2.09 -2.00 0.83; O -1.65 -2.71 -0.18; O 2.64 -0.22 -1.84; O -1.60 1.47 -2.47; O 0.52 -2.52 -2.24"}, "cell's_gap_eV": {"r²SCAN": 0.82, "HSE06": 1.93, "DD-PBE0": 2.61, "HISS": 2.83, "HSE06, relaxed": 2.02}, "calculated_static_permittivity_in_the_correction": 14.1, "charges": [{"charge": "+2", "starting_structures": "28, of which 3 went to another place or bonding", "film's_change": {"furthest_move": "O by 1.27 Å", "move_over_0.5_Å": "5 O and 5 Zn", "bonds_broken": "2 In–O and 5 Zn–O", "bonds_made": "1 In–O and 6 Zn–O"}, "atoms_within_3.5_Å_xyz": "Zn 0.96 0.85 -1.52; O -0.35 -0.52 2.10; Zn -0.26 1.65 1.48; O 0.39 2.28 -0.34; In -2.08 -0.64 0.95; Zn 1.43 -2.08 -1.02; O 2.42 -0.39 -1.19; O -1.36 1.07 -2.30; O -2.24 1.56 1.28; O 1.96 -2.16 0.83; O -1.80 -2.49 -0.05; Zn 3.16 -0.46 0.85", "formation_energy_eV": {"r²SCAN": 2.58, "HSE06": 2.83, "DD-PBE0": 3.45, "HISS": 4.04, "HSE06, relaxed": 2.87}, "of_which_the_images'_correction_in_r²SCAN_eV": 0.34, "a_lower_form_one_hop_away": {"hop": "the vacancy moves", "barrier_in_r²SCAN_eV": 0.43, "formation_energy_eV": {"r²SCAN": 2.02, "HSE06": 2.25, "DD-PBE0": 2.86, "HISS": 3.27}}}, {"charge": "+1", "starting_structures": "4, of which 4 gave electrons to the conduction band", "no_form": "r²SCAN found none here, and the hybrids weren't tried."}, {"charge": "0", "starting_structures": "34, of which 9 gave electrons to the conduction band", "trapped_electrons": {"in_a_bond_whose_level_is_mixed_with_r²SCAN's_highest_valence_state,_or_lies_under_it": "In with 3 O (and gains 0.76 e), Zn with 3 O (and gains 0.34 e)", "closest_of_those_metals": "In–Zn at 2.63 Å, against 3.60 in the perfect film"}, "film's_change": {"furthest_move": "In by 1.10 Å", "move_over_0.5_Å": "1 In and 1 Zn", "bonds_broken": "2 In–O and 1 Zn–O", "bonds_made": "1 Zn–O"}, "atoms_within_3.5_Å_xyz": "In -0.99 -0.84 0.11; Zn 0.20 0.87 -1.49; Zn 1.50 -1.48 -1.22; Zn -0.40 2.11 1.38; O 0.21 2.59 -0.41; O -0.66 -1.58 2.09; O 2.02 -1.93 0.63; O -3.06 -0.63 -0.42; O -1.57 1.44 -2.43; O -1.47 -2.89 -0.43; O -2.23 1.83 1.56; O 2.73 -0.20 -1.98; Zn 3.28 -0.47 1.06", "trapped_electrons'_Kohn–Sham_level_eV": {"HSE06": -1.77, "DD-PBE0": -2.43, "HISS": -2.43, "HSE06, relaxed": -1.77}, "formation_energy_eV": {"r²SCAN": 2.97, "HSE06": 2.74, "DD-PBE0": 2.75, "HISS": 3.11, "HSE06, relaxed": 2.73}}], "level_(+2/0)_from_the_conduction_edge_eV": {"r²SCAN": 0.2, "HSE06": -0.05, "DD-PBE0": -0.35, "HISS": -0.46, "HSE06, relaxed": -0.07}, "that_level_with_the_lower_forms_one_hop_away_eV": {"r²SCAN": 0.47, "HSE06": 0.24, "DD-PBE0": -0.06, "HISS": -0.08}, "stable_charge_at_the_conduction_edge,_before_any_hop": {"r²SCAN": "+2", "HSE06": "0", "DD-PBE0": "0", "HISS": "0", "HSE06, relaxed": "0"}, "those_methods_agree_on_it": false, "notes": ["At charge +2, the film doesn't go back once the defect is undone, but in r²SCAN stays 0.21 eV over where it began.", "In HSE06, the other charge is the stable one after that hop."], "note_on_the_runs": "A run of rough relaxations has up to four, with the time of all and the steps of the longest.", "run_times": ["rough r²SCAN relaxations of a search, in our DFT code, 28 runs (155 to 156 atoms): 112 to 1,233 s each on 4 vCPUs (AMD EPYC, Intel Xeon).", "relaxations with a learned potential, and not DFT, 2 runs (155 atoms): 5 to 6 s each on one shared H100.", "r²SCAN relaxation and single point, in our DFT code, 4 runs (155 to 156 atoms): 129 to 316 s each on 8 vCPUs (AMD EPYC, Intel Xeon).", "single points in HSE06, DD-PBE0, HISS, with the search for lower states, in our DFT code, 2 runs (155 to 156 atoms): 40 s each on one H100.", "HSE06 relaxation and single point, in our DFT code, 2 runs (155 to 156 atoms): 25 s each on one H100.", "single points in HSE06, DD-PBE0, HISS, with the search for lower states, in our DFT code (155 atoms): 581 s on 16 vCPUs (AMD EPYC).", "HSE06 relaxation and single point, in our DFT code (155 atoms): 364 s on 16 vCPUs (AMD EPYC).", "the molecule O₂ in each method, in our DFT code (2 atoms): 65 s on one H200.", "r²SCAN force constants by finite differences, in our DFT code (156 atoms): 177 s on 8 vCPUs (AMD EPYC).", "rough r²SCAN relaxations of a search, in our DFT code (156 atoms): 37 s on 8 vCPUs (AMD EPYC).", "single points in r²SCAN, HSE06, DD-PBE0, HISS, with the search for lower states, in our DFT code (156 atoms): 104 s on one H100.", "single points in HSE06, with the search for lower states, in our DFT code (156 atoms): 34 s on one H100."]}